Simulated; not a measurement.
{"film": "amorphous Zr₂Al₂O₇", "guest": "Rh", "charge": "0", "method": "Plane-wave PAW DFT in our DFT code, at Γ, in fixed periodic cells with one added atom of the guest. Many starts were proposed by a learned potential, and r²SCAN found every structure here, with a cutoff of 330 eV, coarse grids and a held total spin. Energies are single points at those structures, with a free spin and the program's search for lower electronic states, in r²SCAN, r²SCAN+rVV10 and PBEsol at 570 eV, and in HSE06 and DD-PBE0 at 510 eV. (The cutoffs are smooth, and the program's warnings quote their upper ends, 10% higher.) Another method may prefer another site, spin or path than r²SCAN's. DD-PBE0 is PBE0 with 1/ε∞ of exact exchange, here 0.26. A full shell with a wide gap was tested for a magnetic state only in r²SCAN. There is no spin–orbit coupling, and no thermal or zero-point term. A cell's highest filled and lowest empty Kohn–Sham levels are given where they lie at the guest, shifted for its images, which can put them outside the gap.", "cells": "The film is modelled by 6 periodic cells, with no surface, which were chosen from 8 for a low energy and a wide gap. First the learned potential PET-MAD-S 1.6 quenched them from the melt at a median rate of about 60 K/ps, with springs to keep hot anions from pairing. r²SCAN, in an earlier build of our DFT code, then aged each by keeping whichever of over 100 local disturbances lowered it, and r²SCAN+rVV10 relaxed it to zero stress. This record uses 2 of them.", "check_against_measurements": "This film and charge haven't been checked. In the method's main check, which it missed, singly charged ions' barriers in SiO₂ and As₂Se₃ were about a quarter too low. Six looser comparisons were from 56% too low to 31% too high, and four disputed or doubtful measurements were missed by factors of 2 to 9.", "known_errors": "Cells' barriers scatter by a median 21% of their mean. A missed chain leaves a barrier too high, and a missed site too low. Searched twice as hard from another seed, 11 barriers under 2.8 eV moved by a mean of 7% (37% at worst). Higher ones are usually too high: 11 moved by a mean of 12% (39% at worst), mostly downwards. The RPA, at r²SCAN's structures, differed from 113 full shells' barriers by a mean of 4%, and VASP's r²SCAN from 14 barriers by 1%. In cells four times as large, 9 barriers at charge +1 moved by a mean of 1.4%, and 3 other saddles weren't found again. Real films have rarer and deeper traps, and other defects, than a few small cells do.", "film_alone": {"atoms_in_a_cell": {"Al": 20, "O": 70, "Zr": 20}, "density_g_per_cm3": 4.74, "r²SCAN_permittivity_at_Γ_as_a_median_of_three_cells": {"static": 15.85, "optical": 3.91}, "gap_at_Γ_eV": {"r²SCAN": 4.27, "r²SCAN+rVV10": 4.26, "PBEsol": 3.74, "HSE06": 5.4, "DD-PBE0": 6.26}}, "definitions": "A cell's barrier is the highest top on the lowest chain of hops found that takes the guest from its lowest site to a site at least 10 Å away, and counts from the lowest site. The search, in r²SCAN, pulled the guest from the low sites in many directions, ran elastic bands between some of them, converged the saddles that mattered, and relaxed to both sides of each. The other methods were run only at the first site and r²SCAN's one or two highest tops, so they can miss their own highest. It's that atom's own barrier, with no field and no other defect. The charge is the whole cell's, and the barrier has no correction for its images. The film's strain energy is that of its atoms as they stand, with the guest taken away, over the untouched film. Its lasting change compares the last site with the first, each emptied and relaxed. Two of the film's atoms count as bonded up to 0.33 Å over their covalent radii's sum, unless both are Si, Ge, B or P and they share two or more N, O or C neighbours. A bond is listed as broken or made only if their distance also changes by over 0.5 Å, and a metal's contacts with metals, Si or Ge aren't listed.", "this_charge's_mean_energy_over_the_stablest_at_mid-gap_eV": {"r²SCAN": 0.92, "HSE06": 1.3}, "mean_barrier_eV": {"r²SCAN": 1.79, "r²SCAN+rVV10": 1.81, "PBEsol": 1.56, "HSE06": 1.63, "DD-PBE0": 1.63}, "methods_spread_percent_of_r²SCAN's": 14, "methods_agree_on_the_cells'_order": false, "rates": {"about": "log₁₀ of the rate a second of such a move, from each method's mean barrier, with an assumed prefactor of 10¹³ a second, no field, and the film and the charge unchanged. An error of 0.2 eV is 1.5 powers of ten at 400 °C.", "100 °C": {"r²SCAN": -11.2, "r²SCAN+rVV10": -11.4, "PBEsol": -8.1, "HSE06": -9.0, "DD-PBE0": -9.0, "r²SCAN's_slowest_and_fastest_cells": [-11.5, -10.8]}, "400 °C": {"r²SCAN": -0.4, "r²SCAN+rVV10": -0.6, "PBEsol": 1.3, "HSE06": 0.8, "DD-PBE0": 0.8, "r²SCAN's_slowest_and_fastest_cells": [-0.6, -0.2]}}, "by_cell": {"cell 1": {"search": "402 pulls and 25 bands met 107 sites and 24 converged saddles, in 10,014 force calls, of which the last 4,073 gained little or nothing.", "barrier_eV": {"r²SCAN": 1.82, "r²SCAN+rVV10": 1.87, "PBEsol": 1.61, "HSE06": 1.57, "DD-PBE0": 1.59}, "r²SCAN": {"lowest_site": {"film's_bonds_changed": {"broken": {"Al–O": 1, "Zr–O": 5}, "made": {"Al–O": 1, "Zr–O": 6}}, "neighbours_Å": "O 2.18, O 2.22, O 2.34, Zr 2.57, Zr 2.90", "guest's_Bader_charge_e": 0.16, "cell's_moment_μB": 1.0, "guest's_Hirshfeld_moment_μB": 0.88, "highest_filled_level": {"over_the_film's_valence_edge_eV": 1.42, "share_on_the_guest": 0.61}, "lowest_empty_level": {"over_the_film's_valence_edge_eV": 3.36, "share_on_the_guest": 0.66}, "film's_strain_energy_eV": 1.53, "atoms_within_3.6_Å_of_the_guest_xyz": "O 0.55 -1.50 -1.49; O -2.16 0.48 -0.09; O 1.40 -1.35 1.30; Zr -1.85 -0.73 1.63; Al 2.46 0.01 1.21; O 1.48 1.31 1.92; O -0.65 2.69 0.52; Al -0.46 -0.58 -2.76; O 2.82 0.14 -0.55; Zr -0.70 2.41 -1.46; Zr -0.87 -2.85 -0.55; O -1.91 -1.45 -1.91; O -0.89 -2.51 1.62; O -1.50 1.15 2.52; Al 2.32 -1.23 -2.00; O -1.42 0.99 -2.85; O 1.24 2.32 -2.07; O -2.88 -2.09 0.22"}, "highest_top": {"distance_from_the_lowest_site_Å": 6.8, "film's_bonds_changed_since_then": {"broken": {"Al–O": 1, "Zr–O": 6}, "made": {"Al–O": 1, "Zr–O": 6}}, "neighbours_Å": "O 2.08, O 2.15, O 2.22, Zr 2.44, Zr 2.54, O 2.55", "guest's_Bader_charge_e": 0.16, "cell's_moment_μB": 1.0, "guest's_Hirshfeld_moment_μB": 0.72, "highest_filled_level": {"over_the_film's_valence_edge_eV": 1.92, "share_on_the_guest": 0.74}, "lowest_empty_level": {"over_the_film's_valence_edge_eV": 3.39, "share_on_the_guest": 0.56}, "film's_strain_energy_eV": 0.96, "atoms_within_3.6_Å_of_the_guest_xyz": "O -0.52 -0.55 1.94; O -1.05 1.88 0.09; O -0.28 0.19 -2.19; Zr 1.25 -1.72 -1.19; Zr -0.22 1.51 2.03; O 2.21 -1.11 0.61; Al -1.29 1.66 -1.67; O 0.04 -2.69 0.49; O -2.34 -1.42 -0.87; Al -1.72 -2.54 0.33; Zr 1.16 -2.11 2.19; O 1.64 1.92 -2.17; O 2.65 -0.29 -2.05; O 1.61 1.30 2.67; Al 1.28 0.51 -3.17; O -0.20 -2.63 -2.25"}, "hops": [{"top_eV": 1.33, "neighbours_at_the_top_Å": "O 2.05, O 2.08, O 2.30, Al 2.68", "next_site_eV": 0.09, "neighbours_there_Å": "O 2.22, O 2.24, O 2.44, Zr 2.48, Al 2.61, O 2.63, O 2.64, Zr 2.69, Al 2.86", "guest_moves_Å": 0.7, "film's_largest_move_Å": 1.3, "lesser_sites_passed": 6}, {"top_eV": 1.52, "neighbours_at_the_top_Å": "O 2.06, O 2.18, O 2.20, O 2.43, Zr 2.62, Zr 2.76", "next_site_eV": 0.8, "neighbours_there_Å": "O 1.98, O 2.05, O 2.39, Zr 2.47", "guest_moves_Å": 3.5, "film's_largest_move_Å": 0.9, "lesser_sites_passed": 6}, {"top_eV": 1.67, "neighbours_at_the_top_Å": "O 2.09, O 2.20, O 2.27, O 2.29, O 2.32, Zr 2.52, Zr 2.69, Zr 2.73", "next_site_eV": 0.82, "neighbours_there_Å": "O 2.07, O 2.08, O 2.29, Zr 2.54, Zr 2.56", "guest_moves_Å": 1.4, "film's_largest_move_Å": 1.1, "lesser_sites_passed": 1}, {"top_eV": 1.69, "neighbours_at_the_top_Å": "O 2.00, O 2.01, Zr 2.53, Zr 2.53, Al 2.58, O 2.59, O 2.65", "next_site_eV": 0.42, "neighbours_there_Å": "O 2.07, O 2.08, O 2.32, O 2.35, O 2.46, Zr 2.64, Zr 2.70", "guest_moves_Å": 3.0, "film's_largest_move_Å": 0.3, "lesser_sites_passed": 1}, {"top_eV": 1.82, "neighbours_at_the_top_Å": "O 2.08, O 2.15, O 2.22, Zr 2.44, Zr 2.54, O 2.55", "next_site_eV": 0.21, "neighbours_there_Å": "O 2.08, O 2.09, O 2.28, Zr 2.57", "guest_moves_Å": 4.1, "film's_largest_move_Å": 0.5, "lesser_sites_passed": 2}, {"top_eV": 1.74, "neighbours_at_the_top_Å": "O 2.08, O 2.10, O 2.14, O 2.44, Zr 2.64, Zr 2.76", "next_site_eV": 1.19, "neighbours_there_Å": "O 2.04, O 2.09, O 2.23, Al 2.33, O 2.50", "guest_moves_Å": 2.4, "film's_largest_move_Å": 0.9, "lesser_sites_passed": 1}], "film's_bonds_changed_at_the_end": {"broken": {"Al–O": 2, "Zr–O": 7}, "made": {"Al–O": 1, "Zr–O": 5}}, "lasting_change_in_the_film_eV": -0.95}}, "cell 2": {"search": "233 pulls and 11 bands met 105 sites and 14 converged saddles, in 7,166 force calls, of which the last 4,213 gained little or nothing.", "barrier_eV": {"r²SCAN": 1.76, "r²SCAN+rVV10": 1.75, "PBEsol": 1.52, "HSE06": 1.68, "DD-PBE0": 1.68}, "r²SCAN": {"lowest_site": {"film's_bonds_changed": {"broken": {"Al–O": 3, "Zr–O": 2}, "made": {"Al–O": 3, "Zr–O": 1}}, "neighbours_Å": "O 2.04, O 2.13, O 2.16, O 2.48, Zr 2.59", "guest's_Bader_charge_e": 0.27, "cell's_moment_μB": 1.0, "guest's_Hirshfeld_moment_μB": 0.78, "highest_filled_level": {"over_the_film's_valence_edge_eV": 2.13, "share_on_the_guest": 0.56}, "lowest_empty_level": {"over_the_film's_valence_edge_eV": 3.78, "share_on_the_guest": 0.55}, "film's_strain_energy_eV": 0.85, "atoms_within_3.6_Å_of_the_guest_xyz": "O -0.67 -1.90 -0.36; O -0.12 1.13 1.80; O 1.19 1.67 -0.68; O 0.43 -0.09 -2.44; Zr 1.19 -1.87 -1.34; Al 0.46 2.54 0.94; Zr -0.52 1.95 -1.97; O -2.32 1.04 -1.41; Zr -1.26 -0.11 2.74; O 2.01 -2.36 0.52; O 0.35 -1.49 2.89; O -0.67 3.22 -0.26; Al -3.30 0.53 -0.08; O -2.97 0.43 1.58; Al 2.08 0.70 -2.74"}, "highest_top": {"distance_from_the_lowest_site_Å": 6.0, "film's_bonds_changed_since_then": "none", "neighbours_Å": "O 2.02, O 2.18, O 2.26, O 2.27, O 2.62, Zr 2.72", "guest's_Bader_charge_e": 0.12, "cell's_moment_μB": 1.0, "guest's_Hirshfeld_moment_μB": 0.79, "highest_filled_level": {"over_the_film's_valence_edge_eV": 2.37, "share_on_the_guest": 0.59}, "lowest_empty_level": {"over_the_film's_valence_edge_eV": 4.06, "share_on_the_guest": 0.49}, "film's_strain_energy_eV": 1.21, "atoms_within_3.6_Å_of_the_guest_xyz": "O -1.86 0.77 0.24; O 0.36 -2.13 -0.31; O 2.06 0.06 -0.94; O 0.17 1.92 1.19; O 2.06 -0.85 1.38; Al -1.12 2.39 0.01; Al 2.10 -1.66 -0.23; Zr 2.19 1.26 1.01; Zr 0.01 -1.67 -2.35; Al -0.88 -2.70 0.83; O -0.59 0.24 -2.91; O -1.93 -1.70 -1.69; Zr -2.52 0.41 -1.75; O -1.21 0.07 2.87; Zr -2.87 -0.37 1.54; O -1.84 2.39 -1.69; Al -0.09 1.69 3.02; O -2.60 -2.28 0.94"}, "hops": [{"top_eV": 1.16, "neighbours_at_the_top_Å": "O 1.97, O 2.20, O 2.39, Al 2.55, O 2.61, O 2.66", "next_site_eV": 0.5, "neighbours_there_Å": "O 2.06, O 2.12, O 2.30, Zr 2.56, O 2.56, O 2.60", "guest_moves_Å": 2.6, "film's_largest_move_Å": 0.7, "lesser_sites_passed": 2}, {"top_eV": 1.39, "neighbours_at_the_top_Å": "O 2.20, O 2.24, O 2.30, O 2.33, Zr 2.39, O 2.58", "next_site_eV": 0.94, "neighbours_there_Å": "O 2.06, O 2.07, O 2.38, Al 2.51, Zr 2.54, O 2.57", "guest_moves_Å": 3.0, "film's_largest_move_Å": 0.5, "lesser_sites_passed": 2}, {"top_eV": 1.76, "neighbours_at_the_top_Å": "O 2.02, O 2.18, O 2.26, O 2.27, O 2.62, Zr 2.72", "next_site_eV": 0.55, "neighbours_there_Å": "O 2.10, O 2.11, O 2.34, O 2.45, Al 2.53, O 2.60, Zr 2.65, O 2.65", "guest_moves_Å": 3.6, "film's_largest_move_Å": 0.6, "lesser_sites_passed": 3}, {"top_eV": 0.76, "neighbours_at_the_top_Å": "O 2.08, O 2.12, Zr 2.50, O 2.54, O 2.54, O 2.57, Al 2.72", "next_site_eV": 0.03, "neighbours_there_Å": "O 2.09, O 2.22, O 2.23, O 2.27, Al 2.54, O 2.63", "guest_moves_Å": 0.4, "film's_largest_move_Å": 1.3, "lesser_sites_passed": 1}, {"top_eV": 1.02, "neighbours_at_the_top_Å": "O 2.15, O 2.23, O 2.29, O 2.29, O 2.54, Zr 2.58, Zr 2.61, Al 2.63", "next_site_eV": 0.45, "neighbours_there_Å": "O 2.13, O 2.25, O 2.27, O 2.30, Al 2.63, Zr 2.74, Zr 2.78", "guest_moves_Å": 2.7, "film's_largest_move_Å": 0.8, "lesser_sites_passed": 1}, {"top_eV": 1.55, "neighbours_at_the_top_Å": "O 2.03, O 2.11, O 2.35, O 2.36, Zr 2.43, Zr 2.65", "next_site_eV": 0.33, "neighbours_there_Å": "O 2.07, O 2.09, O 2.18, O 2.29, Al 2.48, Zr 2.56, Zr 2.71, Zr 2.86", "guest_moves_Å": 2.2, "film's_largest_move_Å": 0.9}], "film's_bonds_changed_at_the_end": {"broken": {"Al–O": 2, "Zr–O": 2}, "made": {"Al–O": 2, "Zr–O": 3}}, "lasting_change_in_the_film_eV": -0.17}}}, "run_times": ["further relaxations at one charge, in r²SCAN at the searches' cutoff, in our DFT code, 2 runs (111 atoms): 102 to 130 s each on one H100.", "a stretch of the search for hops, in r²SCAN at the searches' cutoff, in our DFT code, 2 runs (111 atoms): 1,675 to 2,218 s each on one H100.", "bands that could complete a lower chain, in r²SCAN at the searches' cutoff, in our DFT code, 2 runs (111 atoms): 67 to 79 s each on one H100.", "single points in r²SCAN, with the search for lower states, in our DFT code, 8 runs (110 to 111 atoms): 55 to 599 s each on 8 vCPUs (AMD EPYC, AMD EPYC 9755, Intel Xeon).", "single points in r²SCAN, then r²SCAN+rVV10, then PBEsol, with the search for lower states, in our DFT code, 5 runs (111 atoms): 195 to 588 s each on 8 vCPUs (Intel Xeon).", "single points in HSE06, then DD-PBE0, with the search for lower states, in our DFT code, 4 runs (111 atoms): 551 to 979 s each on 16 vCPUs (AMD EPYC 9755, Intel Xeon 6975P-C).", "relaxations of the film with the guest taken out, in r²SCAN at the searches' cutoff, in our DFT code, 2 runs (110 atoms): 163 to 166 s each on 4 vCPUs (AMD EPYC, AMD EPYC 9755).", "single points in HSE06, then DD-PBE0, with the search for lower states, in our DFT code (111 atoms): 25 s on one H100."]}